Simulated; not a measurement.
{"formula": "TlPbGaS3", "space_group": "Cmcm", "property": "spin–orbit splittings at the band edges", "method": {"name": "r²SCAN with spin–orbit coupling", "program": "dft", "known_error": "In our tests on 11 semiconductors with no atom heavier than tellurium, r²SCAN's split-off energies were typically 5% under the measured ones (in Carrier and Wei, arXiv:cond-mat/0403409), while its gaps are usually too narrow, and its spin splittings have had only one test against measurement (Sakano et al., arXiv:1205.3005)."}, "notes": ["The bands, and so the gap, were made self-consistent with spin–orbit coupling, with no atom moved.", "The crystal has an inversion, which with time reversal keeps every level twofold, so no band's spins are split.", "Coordinates of k are in the reciprocal axes of the conventional cell.", "The remaining notes are on the crystal's structure and ground state.", "With spin–orbit coupling a gap in r²SCAN+rVV10 is usually too narrow, so it needn't be nearer the real one than the gap without."], "caution": "The crystal's structure or ground state is in some doubt; see the notes after the results.", "values": {"r²SCAN_gap_without_the_coupling_eV": 1.25, "r²SCAN_gap_with_the_coupling_eV": 1.1, "valence_top_at": "near k = (0.16, 0.01, 0)", "conduction_bottom_at": "near k = (0, 0.29, 0)", "valence_spin_splitting_meV": 0, "valence_spin_splitting_coefficient_α_eV_Å": 0, "conduction_spin_splitting_meV": 0, "conduction_spin_splitting_coefficient_α_eV_Å": 0}, "structure": {"cell": {"a": 3.946, "b": 14.066, "c": 11.505}, "sites": [["Tl", "4c", 0, 0.2595, 0.25], ["Pb", "4a", 0, 0, 0], ["Ga", "4c", 0, 0.5505, 0.25], ["S", "4c", 0, 0.9503, 0.25], ["S", "8f", 0, 0.3627, 0.5872]], "relaxed_in": "r²SCAN+rVV10", "starting_structure": "a calculated one from the Open Quantum Materials Database"}, "ground_state": {"method": "r²SCAN+rVV10", "program": "dft", "energy_above_hull_meV_per_atom": 94, "magnetic_order": "none"}, "notes_on_the_results": {"notes": ["Without the coupling, neither edge is a threefold level that lies clear of the other bands, so no split-off energy is given.", "The remaining notes are on the crystal's structure and ground state.", "Spin–orbit coupling narrows the gap in r²SCAN+rVV10 little, if at all. In our tests on such compounds of Pb, Bi or Po, that gap was typically 20 to 30% narrower than HSE06's, which may itself be too wide."]}, "run_times": {"this_property": ["r²SCAN single point, 2 runs (12 atoms): 18 s (40 k-points) and 29 s (144 k-points) on 4 vCPUs (Intel Xeon).", "r²SCAN single point with band energies (12 atoms, 40 k-points, bands at 66 k-points): 9 s on 16 vCPUs (Intel Xeon).", "r²SCAN single point with band energies, 4 runs (12 atoms, 40 k-points): from 20 s (bands at 32 k-points) to 21 s (bands at 17 k-points) on 4 vCPUs (Intel Xeon), summing to 81 s.", "r²SCAN+SOC single point with band energies (12 atoms, 40 k-points, with a search for the band edges over many further k-points): 14 s on 16 vCPUs (Intel Xeon).", "Together these used 15 vCPU-minutes."]}}